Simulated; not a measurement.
{"formula": "YAl2N3", "space_group": "Cmc2_1", "property": "spontaneous polarisation and its reversal", "method": {"name": "r²SCAN, by the Berry phase along a path from a relaxed non-polar structure, at 0 K", "program": "The DFT code, with our own scripts for that structure, the path, the branch and the barrier", "known_error": "In our tests on 22 ferroelectric phases, the polarisation at 0 K was typically 28% from the one measured at finite temperature and usually too high, by half or more in all five with barriers under 5 meV per atom. At worst it was 6.6 times the measured one in SrBi₂Ta₂O₉ and 3.5 times in Sn₂P₂S₆, or 1.9 and 2.3 times other published values, which we took up only after seeing those misses. No measurement tests the barrier or the field."}, "notes": ["The polarisation is the change from the reference, a non-polar structure halfway to the reversed crystal, on the one branch that the Berry phase follows over 7 points of a path from there to the crystal, which are interpolated and not relaxed. It is the charge that this route carries, and one that moves other atoms, or turns whole molecules, can give another size or the opposite sign.", "The reference was relaxed with its symmetry held, and is given with its own axes, origin and order of sites.", "The shifts of the crystal's sites run from the reference to the crystal, and are measured from the mean of the N atoms.", "The reference is the top of the path. Another route could be easier.", "The ideal field comes from the path's steepest slope of the energy against the polarisation, with the whole crystal turning over at once. Real crystals switch at far lower fields, by moving the walls between domains, if they don't break down first.", "Of four far references that were found, DFT was given only the two that a learned potential, PET-OMat, chose after relaxing each itself. No value here is the potential's.", "The remaining notes are on the crystal's structure and ground state.", "The gap in r²SCAN is typically 20 to 30% too narrow, by our tests."], "caution": "Some of these results are doubtful; see the notes after them.", "structure": {"cell": {"a": 10.126, "b": 5.737, "c": 5.126}, "sites": [["Y", "4a", 0, 0.1934, 0], ["Al", "8b", 0.1756, 0.3348, 0.4737], ["N", "4a", 0, 0.2114, 0.5281], ["N", "8b", 0.1942, 0.3622, 0.1092]], "relaxed_in": "r²SCAN", "starting_structure": "a calculated one from the Materials Project"}, "values": {"spontaneous_polarisation_μC_per_cm2": 97.6, "switching_barrier_upper_bound_meV_per_atom": 158, "polar_well_depth_upper_bound_meV_per_atom": 158, "ideal_switching_field_upper_bound_MV_per_cm": 33.8, "its_components_along_the_axes_μC_per_cm2": {"c": -97.6}, "quanta_between_branches_μC_per_cm2": {"c": 55.2}, "shifts_along_the_polarisation_Å": {"Y": 0.42, "Al": 0.56, "N1": 0.28, "N2": -0.14}, "reference_band_gap_eV": 1.4, "reference_energy_above_the_crystal_meV_per_atom": 158, "reference_structure": {"space_group": "Cmcm", "cell": {"a": 10.364, "b": 6.042, "c": 4.684}, "sites": [["Y", "4c", 0, 0.1859, 0.25], ["Al", "8g", 0.1731, 0.6612, 0.25], ["N", "4c", 0, 0.7861, 0.25], ["N", "8g", 0.1891, 0.3561, 0.25]]}}, "ground_state": {"method": "r²SCAN", "program": "dft", "energy_above_hull_meV_per_atom": 99, "magnetic_order": "none"}, "notes_on_the_results": {"notes": ["The path has a gap at every point that was calculated.", "The search went on to far references, which take a large shear, or a shift of over 1.2 Å for some atom or 0.56 Å as a root mean square. Their paths' values are printed only for comparison, since a real crystal may well not switch by so long a route.", "A far one, in space group P-1, lies 576 meV per atom above the crystal. Its unrelaxed path's barrier is 1117 meV per atom, and it carries 67.9 μC/cm².", "A far one, in space group Cmmm, lies 611 meV per atom above the crystal. It gives no firm polarisation, since it has no gap, or one under 0.15 eV, in r²SCAN (whose gaps are usually too narrow). Followed across the little gap that is left, its path gives a polarisation of 97.6 μC/cm² along −c and a barrier of 611 meV per atom, which are too unsure to be given as values."]}, "run_times": {"this_property": ["r²SCAN relaxation, 4 runs (12 atoms): from 8 s (72 k-points, 2 steps) to 17 s (72 k-points, 9 steps) on 4 vCPUs (AMD EPYC), summing to 47 s.", "r²SCAN relaxation, 2 runs (12 atoms): 6 s (60 k-points, 2 steps) and 14 s (64 k-points, 14 steps) on 16 vCPUs (AMD EPYC).", "r²SCAN single point, 2 runs (12 atoms): 6 s (252 k-points) and 11 s (240 k-points) on 4 vCPUs (AMD EPYC).", "r²SCAN single point (12 atoms, 245 k-points): 9 s on 16 vCPUs (AMD EPYC).", "r²SCAN single point with band energies, 4 runs (12 atoms): from 3 s (72 k-points, bands at 4 k-points) to 11 s (60 k-points, bands at 7 k-points) on 4 vCPUs (AMD EPYC), summing to 31 s.", "r²SCAN single point with band energies, 2 runs (12 atoms): 8 s (60 k-points, bands at 202 k-points) and 9 s (144 k-points, bands at 137 k-points) on 16 vCPUs (AMD EPYC).", "r²SCAN single point with Berry-phase polarisation, 8 runs (12 atoms): from 18 s (252 k-points) to 32 s (7×7×7 k-mesh) on 4 vCPUs (AMD EPYC), summing to 3.0 min.", "r²SCAN single point with Berry-phase polarisation, 20 runs (12 atoms): from 22 s to 34 s (both of those: 7×7×7 k-mesh) on 16 vCPUs (AMD EPYC), summing to 9.4 min.", "The learned potential PET-OMat, screening of polarisation-switching paths (12 atoms, 4 paths): 2.4 min on 4 vCPUs (AMD EPYC).", "Together these used 3.2 vCPU-hours."]}}